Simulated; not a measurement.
{"formula": "LaAuTe2", "space_group": "P-42_1m", "property": "orbital make-up of the electronic states", "method": {"name": "r²SCAN+rVV10, with Löwdin's projections of the states", "program": "our DFT code", "known_error": "In our tests on 61 crystals, our DFT code and VASP agreed within 0.05 eV on a centre and 1 point on a share nine times in ten, but another choice of orbitals often changes a share by 10 to 60% of itself, and typically moves a centre by 0.1 eV, or by 0.3 for an early metal's d and 0.7 for a metal's p."}, "notes": ["Our DFT code projects the states on free atoms' orbitals, made orthogonal by Löwdin's method, and our own script averages over energy, so counts and shares are approximate.", "A shell's centre is the mean energy of the middle 80% of its filled states, over all its element's atoms, and its marks are the means around their 10% and 90% points. Its count includes its share of the bonds, so a formally empty shell has one too.", "Energies are from the valence-band top, and states are counted down to −12 eV, or −17 for La 5d, Te 5s and Te 5p. A shell may have gaps between its marks, so its centre is a mean and needn't be a level. Weight in a distant band can pull a mark far out, and the centre too.", "The shares of the highest filled and the lowest empty state are means over any states that are degenerate with them. Those within 0.3 eV can differ, since a flatter band nearby can outweigh that state.", "The rest of the states lies in shells that aren't named, such as most elements' outer s, or in no orbital, as between the atoms. Most metals' empty p shells aren't projected on, so their neighbours' counts and shares take in part of that weight.", "The d shell of La is wide enough to take in part of the neighbours' states, so its weight in the filled states can be too high.", "The f shell of La is empty in the free atom, so its count is mixed in from other states, and its weight in the filled states depends much on the projection.", "r²SCAN puts the empty f levels of La too low, so their share of the lowest empty states can be too high.", "These states are calculated without spin–orbit coupling, which would split Au 5d and Te 5p.", "The remaining notes are on the crystal's structure and ground state.", "Without spin–orbit coupling, a narrow gap in r²SCAN+rVV10 of a compound of Sb, Te, Hg or Tl can be too wide as well as too narrow.", "With spin–orbit coupling a gap in r²SCAN+rVV10 is usually too narrow, so it needn't be nearer the real one than the gap without."], "structure": {"cell": {"a": 7.036, "c": 5.109}, "sites": [["La", "2c", 0, 0.5, 0.1867], ["Au", "2a", 0, 0, 0], ["Te", "4e", 0.1975, 0.6975, 0.7123]], "relaxed_in": "r²SCAN+rVV10", "starting_structure": "a calculated one from the Alexandria database"}, "values": {"filled_shells": {"La 5d": {"electrons_per_atom": 2.0, "centre_eV": null, "lower_mark_eV": null, "upper_mark_eV": -0.9}, "La 4f": {"electrons_per_atom": 0.2, "centre_eV": -1.32, "lower_mark_eV": -4.4, "upper_mark_eV": -0.4}, "Au 5d": {"electrons_per_atom": 9.8, "centre_eV": -3.5, "lower_mark_eV": -4.3, "upper_mark_eV": -1.8}, "Te 5s": {"electrons_per_atom": 1.7, "centre_eV": -10.71, "lower_mark_eV": -11.1, "upper_mark_eV": -8.9}, "Te 5p": {"electrons_per_atom": 4.5, "centre_eV": -2.29, "lower_mark_eV": -4.4, "upper_mark_eV": -0.6}}, "shares_within_0.3_eV_of_the_valence_band_top_percent": {"Te 5p": 70, "Au 5d": 14, "La 4f": 7, "La 5d": 6, "the rest": 3}, "shares_within_0.3_eV_of_the_conduction_band_bottom_percent": {"Te 5p": 28, "La 5d": 23, "Te 5s": 7, "La 4f": 5, "Au 5d": 2, "the rest": 36}, "shares_of_the_highest_filled_state_percent": {"Te 5p": 75, "Au 5d": 15, "La 4f": 7, "La 5d": 1, "the rest": 3}, "shares_of_the_lowest_empty_state_percent": {"Te 5p": 27, "La 5d": 19, "Te 5s": 9, "La 4f": 4, "Au 5d": 3, "the rest": 38}}, "ground_state": {"method": "r²SCAN+rVV10", "program": "our DFT code", "energy_above_hull_meV_per_atom": 166, "magnetic_order": "none"}, "notes_on_the_results": {"notes": ["Part of La 5d lies far down, among the s bands, which pull its lower mark down to −9.2 eV, and can pull its centre too, which comes out at −2.94 eV, so neither is given as a value.", "The remaining notes are on the crystal's structure and ground state.", "Another structure of this formula, one from OQMD in space group Pbcm, lies 142 meV per atom below the crystal."]}, "run_times": {"this_property": ["Our DFT code, r²SCAN+rVV10 single point with density of states (8 atoms, 96 k-points, 704-point k-mesh for the density of states): 42 s on 16 vCPUs (Intel Xeon)."]}}